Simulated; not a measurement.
{"formula": "CuGa6Sb7Te8Cl24", "space_group": "P-1", "property": "surface energy and band edges", "of": {"face": "(0 1 -1)", "terminations": ["Cl, with Te (out of TeCl) at 0.22 Å, Cl at 0.39 Å and Sb at 0.49 Å beneath it as cut", "Cl (out of TeCl), with Cl at 1.37 Å, Cl at 1.49 Å, Ga2Cl2 at 1.68 Å, Cl at 1.85 Å, Cl at 2.08 Å, Cu at 2.48 Å, Cl at 2.88 Å, Cl at 3.11 Å, Ga2Cl2 at 3.28 Å, Cl at 3.47 Å, Cl at 3.59 Å, Cl at 4.79 Å, TeCl at 4.99 Å and Cl at 5.18 Å beneath it as cut"]}, "method": {"name": "r²SCAN+rVV10 on a slab", "program": "dft"}, "notes": ["The cut isn't flat, but goes round some atoms.", "The cut breaks 2.2 Sb–Cl (3.16 to 3.20 Å) and 0.7 Ga–Cl (2.18 Å) bonds per nm², besides 0.7 Sb–Cl (3.35 Å) contacts, for the two new faces together.", "The slab's two sides differ, so its energy and stress are their means, and any pair of numbers is in the order of the terminations.", "The slab is bare and stoichiometric. A learned potential (PET-OMat) chose its cut.", "The values leave out spin–orbit coupling.", "The remaining notes are on the crystal's structure and ground state.", "r²SCAN+rVV10 puts Cu's and Ag's filled d levels too high, so such a compound's gap is typically 1 to 2 eV too narrow, and can close.", "With spin–orbit coupling a gap in r²SCAN+rVV10 is usually too narrow, so it needn't be nearer the real one than the gap without."], "caution": "Some of these results are doubtful; see the notes after them.", "structure": {"cell": {"a": 11.68, "b": 11.967, "c": 12.315, "alpha": 112.16, "beta": 111.46, "gamma": 100.39}, "sites": [["Cu", "1a", 0, 0, 0], ["Ga", "2i", 0.0235, 0.7119, 0.798], ["Ga", "2i", 0.0807, 0.7833, 0.3932], ["Ga", "2i", 0.3762, 0.1659, 0.2416], ["Sb", "1e", 0.5, 0.5, 0], ["Sb", "2i", 0.2914, 0.1942, 0.6329], ["Sb", "2i", 0.352, 0.7761, 0.0945], ["Sb", "2i", 0.3564, 0.5377, 0.2573], ["Te", "2i", 0.2387, 0.5013, 0.9903], ["Te", "2i", 0.3922, 0.209, 0.8902], ["Te", "2i", 0.3925, 0.4688, 0.7223], ["Te", "2i", 0.4639, 0.8162, 0.3667], ["Cl", "2i", 0.0224, 0.1058, 0.6825], ["Cl", "2i", 0.0301, 0.7047, 0.9746], ["Cl", "2i", 0.0402, 0.325, 0.5562], ["Cl", "2i", 0.0515, 0.9184, 0.8433], ["Cl", "2i", 0.1197, 0.6537, 0.2412], ["Cl", "2i", 0.1593, 0.4199, 0.3799], ["Cl", "2i", 0.2019, 0.6889, 0.7877], ["Cl", "2i", 0.2432, 0.2273, 0.1161], ["Cl", "2i", 0.2748, 0.9104, 0.5696], ["Cl", "2i", 0.2656, 0.0333, 0.2814], ["Cl", "2i", 0.4836, 0.6554, 0.5734], ["Cl", "2i", 0.4754, 0.0737, 0.1365]], "relaxed_in": "r²SCAN+rVV10", "starting_structure": "a calculated one from the Materials Project", "slab": {"atoms": 138, "thickness_A": 30.0, "surface_cell": {"a": 11.68, "b": 12.82, "gamma": 113.0}}}, "values": {"mean_surface_energy_J_per_m2": null, "ionisation_energy_eV": null, "electron_affinity_eV": null}, "ground_state": {"method": "r²SCAN+rVV10", "program": "dft", "energy_above_hull_meV_per_atom": 0, "magnetic_order": "none"}, "notes_on_the_results": {"notes": ["As cut, the slab has an electric field inside, from a polar cut or from charge that passes between its sides, and it wasn't relaxed. Another termination of this face needn't have one. Such a field tilts a slab's levels, and makes its energy depend on its thickness. So its figures are unreliable, and none is given as a value.", "The remaining notes are on the crystal's structure and ground state.", "The ground state's band edges weren't searched for again with spin–orbit coupling, so its gap with that may be too wide."], "on_the_method": {"known_error": "None applies, since it gives no value."}}, "run_times": {"this_property": ["The learned potential PET-OMat, first guess at the structure, which DFT may not use (46 atoms): 14 s on 4 vCPUs (Intel Xeon).", "The learned potential PET-OMat, screening and relaxations of candidate slabs, 5 runs (at most 128 atoms): from 94 s (1 face) to 11 min (12 faces) on 16 vCPUs, summing to 20 min.", "r²SCAN+rVV10 relaxation in a fixed cell, 3 runs (cell with vacuum): from 90 s (92 atoms, 4 k-points, 7 steps) to 3.5 min (138 atoms, 4 k-points, 10 steps) on 16 vCPUs, summing to 8.0 min.", "r²SCAN+rVV10 single point, 22 runs: from 15 s (46 atoms, 12 k-points) to 12 min (138 atoms, 25 k-points, cell with vacuum) on 16 vCPUs, summing to 85 min.", "r²SCAN+rVV10 single point with band energies, 3 runs: from 12 s (46 atoms, 8 k-points, bands at 1 k-point) to 4.8 min (138 atoms, 9 k-points, bands at 14 k-points, cell with vacuum) on 16 vCPUs (AMD EPYC), summing to 5.3 min.", "HSE06 single point with band energies (46 atoms, 8 k-points, bands at 1 k-point): 45 s on 32 vCPUs (AMD EPYC).", "Together these used 32 vCPU-hours.", "These runs were for 7 cuts of its faces together."]}}